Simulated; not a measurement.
{"molecule": "TaCl", "what": "How tantalum monochloride ionises, takes up an electron and breaks into ions, in the gas", "formula": "ClTa", "about": "Each species is calculated as one molecule in vacuum, in its lowest form found. Molecules are chosen to fill series, and some have never been made.", "series": ["The ions of MCl, in the gas", "The ions of TaX, in the gas", "The ions of TaOₙCl, in the gas", "The ions of TaHₙCl, in the gas", "The ions of TaFₙCl, in the gas", "The ions of TaClₙ, in the gas", "The ions of TaClBrₙ, in the gas", "Ions by the loss of Cl from MCl, in the gas", "Ions by the loss of X from TaX, in the gas", "Ions by the loss of Cl from TaOₙCl, in the gas", "Ions by the loss of Cl from TaHₙCl, in the gas", "Ions by the loss of Cl from TaFₙCl, in the gas", "Ions by the loss of Cl from TaClₙ, in the gas", "Ions by the loss of Cl from TaClBrₙ, in the gas"], "method": {"program": "PySCF 2.15.1, with density fitting. Our own code converges most of its orbitals, by direct minimisation, moves the atoms, and does some of its sums in a faster order.", "structures": "Relaxed in ωB97X-D3(BJ) and def2-TZVP (def2-SVP on C and H past 12 atoms), with core potentials beyond Kr, and with diffuse s and p functions for an anion. Differences of its forces gave the harmonic vibrations. Hirshfeld's charges and spins rest on spherical, spin-restricted Hartree–Fock atoms in their ground configurations, with fractional fillings.", "search": "A neutral's shapes, conformers and spins were searched with the learned potential OrbMol-v2, and then with DFT. Each ion was relaxed in its likely spins, first in def2-SVP, from the neutral's structure, from forms that the potential proposed and, with up to 8 atoms, from stretched and bent ones. It's the lowest form that any start reached, even if its bonds changed. Other isomers weren't searched for, and may lie lower.", "energies": "Differences of single points on those structures, with all electrons and scalar relativity (X2C), in x2c-TZVPPall with diffuse s, p and d functions (on H, x2c-TZVPall with a diffuse s). Each electronic state is the lowest found in ωB97X-D3(BJ), and the other methods start from it. Open shells are unrestricted, and so is a singlet where that was found to lower it. The main method is ωB97M-V, whose VV10 term is added after convergence, and B2GP-PLYP is a double hybrid. Each species has the spin that is lowest in ωB97M-V, unless all three other functionals put another lower. PBE0, and r²SCAN more so, tend to spread a hole or an extra electron too widely, which makes such ions too stable. An anion counts only if it holds its electron, in ωB97M-V and at its own structure, since the energy of one that doesn't depends on the basis.", "CCSD(T)": "On BHandHLYP's determinant of the same state, in x2c-QZVPPall with diffuse s to f functions (on H, x2c-TZVPPall with diffuse s and p). The empty orbitals are cut to the natural ones with fillings over about 10⁻⁴, and MP2 adds the rest. The valence is correlated, with the outer core of groups 1 to 12 and the filled d shell of groups 13 and 14. It isn't extrapolated to a complete basis.", "shared_terms": "Every method's value includes the same spin–orbit shift, from two-component X2C with Boettger's screening, in a split-valence basis, with 30% exact and 70% non-collinear Slater exchange, whose spin part is scaled where a transition metal's spin would otherwise change. In tests that scaling itself lowered a state by up to 0.14 eV (2% of an ionisation energy), and which states had it isn't recorded. The shift can also miss much of a degenerate level's lowering, which matters most in small radicals of heavy metals. Adiabatic values and thresholds are for 0 K, with the same unscaled zero-point energies. Vertical ones have none. An affinity is positive where the anion lies below the neutral.", "neutrals_whose_search_was_refined_in_PBE0-D3(BJ)_in_dft": ["TaCl"]}, "checks_against_measurements": ["On 24 measured vertical ionisation energies of transition metals' compounds (d⁰ and d¹⁰ halides and oxides, metallocenes and two carbonyls), ωB97M-V is off by a mean of 0.22 eV (2.3%), which passes the limit of 5% that was set beforehand, as do its trends. It had no case like this one, so this counts as unchecked.", "On 23 measured adiabatic ionisation energies of transition metals' compounds (small oxides, carbonyls, Cp compounds and three monofluorides), ωB97M-V is off by a mean of 0.22 eV (2.9%), which passes the limit of 5% that was set beforehand, as do its trends. It had no case like this one, so this counts as unchecked.", "On 36 measured adiabatic electron affinities of transition metals' compounds (mostly oxides and carbonyls, with only two halides), ωB97M-V is off by a mean of 0.20 eV (9.8%), which passes the limit of 12% that was set beforehand, as do its trends. It had no case like this one, so this counts as unchecked.", "On 14 measured vertical detachment energies (two thirds of them of metal halides' closed-shell anions), ωB97M-V is off by a mean of 0.13 eV (2.7%), but that is too few to judge. It gave no value for 1 more. Its mean signed error is -2.0%, and its largest is 0.22 eV. Its differences between related molecules are 17% off, and 5 of the 5 that are clearly not zero have the right sign. The other methods' mean errors are PBE0-D3(BJ) 11.1% on 14, r²SCAN-D4 15.0% on 14, B2GP-PLYP-D3(BJ) 5.4% on 14, CCSD(T) 1.2% on 14.", "On 16 measured thresholds of dissociative ionisation (of halomethanes, three hydrides and three carbonyls), ωB97M-V is off by a mean of 0.25 eV (2.1%), which passes the limit of 3% that was set beforehand, as do its trends. It had no case like this one, so this counts as unchecked.", "Vertical affinities and the other thresholds have no check of their own."], "check_of_the_search": "120 of these molecules, of up to 25 atoms, were drawn at random and calculated again from other starts, with twice the search. Of 63 main-group ones, 59 kept their ionisation energies and adiabatic affinity within 0.05 eV (about 0.5% of an ionisation energy), and in 1 a value changed by over 0.2 eV or only one search found the ion. Of 57 with a transition metal, 54 kept their ionisation energies and adiabatic affinity within 0.05 eV (about 0.5% of an ionisation energy), and in none a value changed by over 0.2 eV or only one search found the ion.", "check_in_a_second_code": "Psi4 1.11 repeated ωB97M-V's single points for 56 small molecules drawn at random, from its own first guess and with no search for the electronic state. Of 99 adiabatic ionisation energies and affinities, 88 agree within 0.02 eV (about 0.2% of an ionisation energy, or 1% of an affinity), and 9 differ by over 0.1 eV. In 8 of those Psi4's total energies are the higher, as they would be if it stopped in a higher state. The median difference is 0.3 meV. ", "doubts": ["One determinant may give only part of the spin–orbit lowering of the free Ta, so thresholds that produce it may be too high.", "One determinant may give only part of the spin–orbit lowering of the free Ta⁺, so thresholds that produce it may be too high.", "One determinant may give only part of the spin–orbit lowering of the free Ta⁻, so thresholds that produce it may be too high.", "Some of these results are doubtful; see the notes after them."], "ionisation": {"vertical_ionisation_energy": {"eV": {"ωB97M-V": 7.68, "PBE0-D3(BJ)": 7.36, "r²SCAN-D4": 7.24, "B2GP-PLYP-D3(BJ)": 7.49, "CCSD(T)": 7.63}, "agreement": "They agree on its sign, and span 0.44 eV (6% of ωB97M-V's).", "of_which_eV": {"spin–orbit": 0.34}}, "adiabatic_ionisation_energy": {"eV": {"ωB97M-V": 7.61, "PBE0-D3(BJ)": 7.27, "r²SCAN-D4": 7.16, "B2GP-PLYP-D3(BJ)": 7.42, "CCSD(T)": 7.55}, "agreement": "They agree on its sign, and span 0.45 eV (6% of ωB97M-V's).", "of_which_eV": {"zero-point": 0.0, "spin–orbit": 0.35}}, "the_ion's_relaxation_from_the_neutral's_structure_in_ωB97M-V_eV": -0.08, "the_orbital_that_is_emptied_in_ωB97M-V": {"percent_on": {"Ta 6s": 84, "Ta 5d": 10, "beyond the free atoms' filled and partly filled shells": 4}, "rms_radius_Å": 1.9, "without_that_electron_it_is_a": "quartet"}}, "attachment": {"vertical_electron_affinity": {"eV": {"ωB97M-V": 1.0, "PBE0-D3(BJ)": 1.18, "r²SCAN-D4": 1.22, "B2GP-PLYP-D3(BJ)": 1.02, "CCSD(T)": 1.09}, "agreement": "They agree on its sign, and span 0.22 eV (22% of ωB97M-V's).", "of_which_eV": {"spin–orbit": -0.04}}, "adiabatic_electron_affinity": {"eV": {"ωB97M-V": 1.12, "PBE0-D3(BJ)": 1.23, "r²SCAN-D4": 1.26, "B2GP-PLYP-D3(BJ)": 1.16, "CCSD(T)": 1.15}, "agreement": "They agree on its sign, and span 0.14 eV (12% of ωB97M-V's).", "of_which_eV": {"zero-point": 0.01, "spin–orbit": -0.04}}, "anion's_vertical_detachment_energy": {"eV": {"ωB97M-V": 1.33, "PBE0-D3(BJ)": 1.46, "r²SCAN-D4": 1.48, "B2GP-PLYP-D3(BJ)": 1.38, "CCSD(T)": 1.36}, "agreement": "They agree on its sign, and span 0.15 eV (11% of ωB97M-V's).", "of_which_eV": {"spin–orbit": -0.05}}, "the_ion's_relaxation_from_the_neutral's_structure_in_ωB97M-V_eV": -0.11, "the_extra_electron's_orbital_in_the_relaxed_anion_in_ωB97M-V": {"percent_on": {"Ta 5d": 91, "Cl 3p": 4, "beyond the free atoms' filled and partly filled shells": 5}, "rms_radius_Å": 1.5, "without_that_electron_it_is_a": "triplet"}}, "breaking": {"a_threshold_is": "The least energy that an electron has to bring, for two parts at rest in their lowest forms. An ion can appear later than that, since no barrier or rate of breaking is calculated, and attachment happens only at the molecule's resonances, which aren't calculated either. A negative threshold means that the step gives out energy. To break a bond into neutrals or an ion pair, an electron usually has to excite the molecule first, which can take several eV more than the energy given. Only the breaks that are listed were calculated, and another, such as one within a ligand or the loss of H2 or HX, may need less.", "breaks": [{"parts": [{"species": "Ta", "name": "tantalum atom", "spins": {"Ta": "quartet", "Ta⁺": "quintet", "Ta⁻": "quintet"}, "in_ωB97M-V_eV": {"adiabatic ionisation energy": 7.71, "adiabatic electron affinity": -0.22}}, {"species": "Cl", "name": "chlorine atom", "spins": {"Cl": "doublet", "Cl⁺": "triplet", "Cl⁻": "singlet"}, "in_ωB97M-V_eV": {"adiabatic ionisation energy": 12.99, "adiabatic electron affinity": 3.59}}], "thresholds": [{"bond dissociation energy at 0 K": "TaCl → Ta + Cl", "eV": {"ωB97M-V": 4.28, "PBE0-D3(BJ)": 4.33, "r²SCAN-D4": 4.44, "B2GP-PLYP-D3(BJ)": 4.26, "CCSD(T)": 4.29}, "agreement": "They agree on its sign, and span 0.18 eV (4% of ωB97M-V's).", "of_which_eV": {"zero-point": -0.02, "spin–orbit": -0.05}}, {"dissociative ionisation": "e⁻ + TaCl → Ta⁺ + Cl + 2 e⁻", "eV": {"ωB97M-V": 11.99, "PBE0-D3(BJ)": 11.72, "r²SCAN-D4": 11.69, "B2GP-PLYP-D3(BJ)": 11.87, "CCSD(T)": 11.92}, "agreement": "They agree on its sign, and span 0.30 eV (3% of ωB97M-V's).", "of_which_eV": {"zero-point": -0.02, "spin–orbit": 0.16}, "dissociation_energy_of_TaCl⁺_into_these_in_ωB97M-V_eV": 4.38}, {"dissociative ionisation": "e⁻ + TaCl → Ta + Cl⁺ + 2 e⁻", "eV": {"ωB97M-V": 17.27, "PBE0-D3(BJ)": 17.3, "r²SCAN-D4": 17.47, "B2GP-PLYP-D3(BJ)": 17.14, "CCSD(T)": 17.19}, "agreement": "They agree on its sign, and span 0.33 eV (2% of ωB97M-V's).", "of_which_eV": {"zero-point": -0.02, "spin–orbit": -0.02}, "dissociation_energy_of_TaCl⁺_into_these_in_ωB97M-V_eV": 9.66}, {"dissociative attachment": "e⁻ + TaCl → Ta⁻ + Cl", "eV": {"ωB97M-V": 4.5, "PBE0-D3(BJ)": 4.19, "r²SCAN-D4": 4.22, "B2GP-PLYP-D3(BJ)": 4.47, "CCSD(T)": 4.31}, "agreement": "They agree on its sign, and span 0.31 eV (7% of ωB97M-V's).", "of_which_eV": {"zero-point": -0.02, "spin–orbit": 0.26}, "dissociation_energy_of_TaCl⁻_into_these_in_ωB97M-V_eV": 5.63}, {"dissociative attachment": "e⁻ + TaCl → Ta + Cl⁻", "eV": {"ωB97M-V": 0.7, "PBE0-D3(BJ)": 0.81, "r²SCAN-D4": 0.87, "B2GP-PLYP-D3(BJ)": 0.75, "CCSD(T)": 0.76}, "agreement": "They agree on its sign, and span 0.17 eV (24% of ωB97M-V's).", "of_which_eV": {"zero-point": -0.02, "spin–orbit": -0.01}, "dissociation_energy_of_TaCl⁻_into_these_in_ωB97M-V_eV": 1.82}, {"ion pair": "e⁻ + TaCl → Ta⁺ + Cl⁻ + e⁻", "eV": {"ωB97M-V": 8.41, "PBE0-D3(BJ)": 8.21, "r²SCAN-D4": 8.12, "B2GP-PLYP-D3(BJ)": 8.37, "CCSD(T)": 8.4}, "agreement": "They agree on its sign, and span 0.29 eV (3% of ωB97M-V's).", "of_which_eV": {"zero-point": -0.02, "spin–orbit": 0.2}}]}], "notes": ["In ωB97M-V the lowest dissociative ionisation here is e⁻ + TaCl → Ta⁺ + Cl + 2 e⁻, at 11.99 eV. It's the lowest in the other methods too.", "In ωB97M-V the lowest dissociative attachment here is e⁻ + TaCl → Ta + Cl⁻, at 0.70 eV. It's the lowest in the other methods too."]}, "structures": [{"species": "TaCl", "spin": "triplet", "⟨S²⟩_in_ωB97M-V": 2.06, "spins_relaxed": ["singlet", "triplet", "quintet"], "electronic_energies_of_other_low_spins_over_this_one_eV": {"quintet": {"ωB97M-V": 0.3, "PBE0-D3(BJ)": -0.12, "r²SCAN-D4": -0.22, "B2GP-PLYP-D3(BJ)": 0.18}, "singlet": {"ωB97M-V": 0.33, "PBE0-D3(BJ)": 0.21, "r²SCAN-D4": -0.01, "B2GP-PLYP-D3(BJ)": 0.27, "note": "This is a mixture of spins (⟨S²⟩ is 1.11 in ωB97M-V), so the pure singlet's gap may differ much. It's probably about twice as large."}}, "in_ωB97X-D3(BJ)": {"parts": [{"part": "Ta", "count": 1, "Hirshfeld_charge_e": 0.16, "Hirshfeld_spin": 1.95}, {"part": "Cl", "count": 1, "distances_Å": {"Ta–Cl": 2.254}, "Hirshfeld_charge_e": -0.16, "Hirshfeld_spin": 0.05}], "zero_point_energy_eV": 0.025, "harmonic_wavenumbers_cm⁻¹": "401", "atoms_Å": "Ta 0.000 0.000 0.000; Cl -2.202 0.074 -0.474"}}, {"species": "TaCl⁺", "spin": "quartet", "⟨S²⟩_in_ωB97M-V": 3.76, "spins_relaxed": ["doublet", "quartet"], "electronic_energies_of_other_low_spins_over_this_one_eV": {"doublet": {"ωB97M-V": 0.22, "PBE0-D3(BJ)": 0.42, "r²SCAN-D4": 0.31, "B2GP-PLYP-D3(BJ)": 0.31, "note": "This is a mixture of spins (⟨S²⟩ is 1.32 in ωB97M-V), so the pure doublet's gap may differ much."}}, "starts_relaxed": {"by DFT": 8}, "in_ωB97X-D3(BJ)": {"parts": [{"part": "Ta", "count": 1, "Hirshfeld_charge_e": 0.94, "Hirshfeld_spin": 2.97}, {"part": "Cl", "count": 1, "distances_Å": {"Ta–Cl": 2.175}, "Hirshfeld_charge_e": 0.06, "Hirshfeld_spin": 0.03}], "zero_point_energy_eV": 0.029, "harmonic_wavenumbers_cm⁻¹": "470", "atoms_Å": "Ta 0.000 0.000 0.000; Cl -2.137 0.081 -0.396"}}, {"species": "TaCl⁻", "spin": "quartet", "⟨S²⟩_in_ωB97M-V": 3.77, "spins_relaxed": ["doublet", "quartet", "sextet"], "starts_relaxed": {"by DFT": 9}, "in_ωB97X-D3(BJ)": {"parts": [{"part": "Ta", "count": 1, "Hirshfeld_charge_e": -0.57, "Hirshfeld_spin": 2.9}, {"part": "Cl", "count": 1, "distances_Å": {"Ta–Cl": 2.431}, "Hirshfeld_charge_e": -0.43, "Hirshfeld_spin": 0.1}], "zero_point_energy_eV": 0.017, "harmonic_wavenumbers_cm⁻¹": "273", "atoms_Å": "Ta 0.000 0.000 0.000; Cl -2.370 0.127 -0.529"}}], "notes_on_the_results": {"doubts": ["The spin–orbit shift, which is only rough for a transition metal's ions, is 0.35 eV for the adiabatic ionisation energy (and over 0.1 eV for the vertical ionisation energy and 3 thresholds).", "The methods disagree on the spin of TaCl: the quintet is lower in PBE0-D3(BJ) and r²SCAN-D4, by up to 0.22 eV. The relaxed TaCl is taken as the triplet in every method.", "In the reference determinant of B2GP-PLYP-D3(BJ), TaCl is a mixture of spins (⟨S²⟩ is 2.36, against 2.00 for a pure triplet), which makes B2GP-PLYP-D3(BJ) less sure.", "In the reference determinant of B2GP-PLYP-D3(BJ), TaCl at the anion's structure is a mixture of spins (⟨S²⟩ is 2.44, against 2.00 for a pure triplet), which makes B2GP-PLYP-D3(BJ) less sure.", "The lowest state of TaCl at the anion's structure differs from the anion's by more than one electron's orbital, so a spectrum's first strong band may be another's."]}, "run_times": ["ωB97X-D3(BJ) relaxations of a neutral species, with its vibrations, and its single points in four functionals and with spin–orbit coupling, and its ions at that structure, its Hartree–Fock orbitals and its dipole in small fields, in PySCF, 3 runs (1 to 2 atoms): 20 to 596 s each on 4 vCPUs (AMD EPYC).", "CCSD(T) in a quadruple-zeta basis, in PySCF, 9 runs (1 to 2 atoms): 6 to 327 s each on 4 vCPUs (AMD EPYC).", "ωB97X-D3(BJ) relaxations of a cation, with its vibrations, and its single points in four functionals and with spin–orbit coupling, in PySCF, 3 runs (1 to 2 atoms): 14 to 238 s each on 4 vCPUs (AMD EPYC).", "ωB97X-D3(BJ) relaxations of an anion, with its vibrations, and its single points in four functionals and with spin–orbit coupling, in PySCF, 3 runs (1 to 2 atoms): 13 to 407 s each on 4 vCPUs (AMD EPYC)."]}